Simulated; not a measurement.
{"formula": "AgBSe2", "space_group": "P2_1", "property": "band gap", "method": {"name": "HSE06, without phonons or spin–orbit coupling, but for the values that name the coupling", "program": "dft", "known_error": "In our tests on 80 compounds of Cu or Ag, HSE06 missed the measured gap by 0.35 eV on average, and was usually too narrow."}, "notes": ["HSE06's band edges were sought on its k-mesh, at points where the ground state's bands lie at or near their edges, and where its own levels pointed to a narrower gap. So a place that symmetry doesn't fix is usually taken from those bands, and is only rough.", "Coordinates of k are in the reciprocal axes of the conventional cell."], "caution": "The crystal's structure or ground state is in some doubt; see the notes after the results.", "values": {"band_gap_eV": 1.52, "gap_type": "indirect", "valence_top_at": "Γ", "conduction_bottom_at": "near k = (0.47, 0, 0.2)", "least_direct_gap_eV": 1.98, "least_direct_gap_at": "zone-boundary point k = (0, 0, 0.5)", "band_gap_with_spin_orbit_eV": 1.49}, "structure": {"cell": {"a": 4.465, "b": 5.933, "c": 6.9, "beta": 97.69}, "sites": [["Ag", "2a", 0.0804, 0, 0.4736], ["B", "2a", 0.1028, 0.5168, 0.1059], ["Se", "2a", 0.1504, 0.1806, 0.1015], ["Se", "2a", 0.3415, 0.6429, 0.3357]], "relaxed_in": "r²SCAN", "starting_structure": "a calculated one from the Alexandria database"}, "ground_state": {"method": "r²SCAN", "program": "dft", "energy_above_hull_meV_per_atom": 87, "band_gap_eV": 1.01, "magnetic_order": "none"}, "notes_on_the_results": {"notes": ["The gap with spin–orbit coupling is HSE06's, less the 0.03 eV that the coupling takes from the gap in r²SCAN on this structure.", "The remaining notes are on the crystal's structure and ground state.", "Another structure of this formula, one built by analogy with a form of CuBSe₂, in space group I-42d, lies 34 meV per atom below the crystal."]}, "run_times": {"this_property": ["HSE06 single point with band energies (8 atoms, 90 k-points, bands at 6 k-points): 24 s on 16 vCPUs (AMD EPYC).", "r²SCAN+SOC single point with band energies (8 atoms, 54 k-points, with a search for the band edges over many further k-points): 21 s on 16 vCPUs (AMD EPYC).", "Together these used 12 vCPU-minutes.", "Of these, the runs added for a study of the band edges with spin–orbit coupling (methods run: r²SCAN+SOC) used 5.6 vCPU-minutes.", "A calculation may also rest on runs that weren't added for it."]}}